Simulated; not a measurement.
{"formula": "C12H14CuO7P2", "space_group": "C2/c", "property": "band gap and magnetic moments under pressure", "method": {"name": "r²SCAN+rVV10, from cells of slightly less and more volume with the shape and atoms relaxed, at 0 K", "program": "dft", "known_error": "In our tests of r²SCAN on nine mostly stiff crystals without moments, the gap's dE/d ln V was on average 1.0 eV from the measured one and its dE/dP 7 meV per GPa, though a soft crystal's error per GPa can be many times that, and those tests say nothing of a magnet's slopes."}, "notes": ["Its molecules, chains or layers are only weakly bound to one another, so the modulus, and any slope per GPa, is rough.", "The remaining notes are on the crystal's structure and ground state.", "r²SCAN binds monovalent Cu in oxides too weakly against divalent Cu and the metal, by about 0.1 eV for each Cu atom in our test against measurement. So it makes Cu₂O unstable against CuO and Cu, though the real one is stable.", "Without a U, the gap in r²SCAN+rVV10 of a compound with moments on an open d shell can be several times too narrow.", "r²SCAN+rVV10 can choose the wrong magnetic order, or give one to a crystal that really has none."], "caution": "Some of these results are doubtful; see the notes after them.", "structure": {"cell": {"a": 31.283, "b": 5.812, "c": 7.645, "beta": 98.97}, "sites": [["Cu", "4a", 0, 0, 0], ["H", "8f", 0.0255, 0.2619, 0.2716], ["H", "8f", 0.0556, 0.3775, 0.5101], ["H", "8f", 0.1122, 0.0549, 0.1931], ["H", "8f", 0.1429, 0.4099, 0.4583], ["H", "8f", 0.189, 0.1084, 0.1661], ["H", "8f", 0.22, 0.5339, 0.9351], ["H", "8f", 0.2433, 0.1861, 0.7873], ["C", "8f", 0.1226, 0.27, 0.8288], ["C", "8f", 0.1359, 0.0727, 0.7476], ["C", "8f", 0.1531, 0.4361, 0.8962], ["C", "8f", 0.1792, 0.0433, 0.7322], ["C", "8f", 0.1965, 0.4048, 0.8816], ["C", "8f", 0.2095, 0.2094, 0.799], ["P", "8f", 0.0661, 0.3122, 0.8374], ["O", "4e", 0, 0.1578, 0.25], ["O", "8f", 0.0405, 0.2779, 0.6534], ["O", "8f", 0.0523, 0.1595, 0.9796], ["O", "8f", 0.0634, 0.4261, 0.3856]], "relaxed_in": "r²SCAN+rVV10", "starting_structure": "a measured one from the Crystallography Open Database"}, "values": {"gap_slope_with_pressure_meV_per_GPa": -32.6, "gap_slope_with_log_volume_eV": 0.55, "least_direct_gap_slope_with_log_volume_eV": 0.45, "log_moment_slope_with_log_volume": null, "hydrostatic_bulk_modulus_GPa": 17.0}, "ground_state": {"method": "r²SCAN+rVV10", "program": "dft", "energy_above_hull_meV_per_atom": 132, "band_gap_eV": 1.35, "magnetic_order": "antiferromagnetic"}, "notes_on_the_results": {"notes": ["With 2% less and more volume (steps of 0.02 in ln V), and the shape and atoms relaxed, in the same magnetic order, the pressure changes by +0.37 and −0.31 GPa, which is a bulk modulus of 17.0 GPa. Each 1% of volume changes a by 0.23%, b by 0.57% and c by 0.14%, and the angles too.", "The r²SCAN+rVV10 gap changes by −10 meV when squeezed and by +12 meV when stretched, so dE/d ln V is 0.55 eV and dE/dP is −32.6 meV per GPa.", "The least direct gap changes by −8 meV when squeezed and by +10 meV when stretched, so its dE/d ln V is 0.45 eV and its dE/dP is −26.7 meV per GPa.", "The moments are too weak for a slope, at 0.028 μB per atom. From the squeezed cell to the stretched one, the integral of the spin density's size is 0.028, 0.028 and 0.028 μB per atom.", "Its elastic constants didn't settle whether the structure is mechanically stable, and these results are for it with its symmetry kept.", "A slope of under 1 eV in the volume is within the method's error, so even its sign is unsure.", "The remaining notes are on the crystal's structure and ground state.", "Its volume ends 6% smaller than in the measured structure from which it began. The calculation leaves out thermal and zero-point expansion."]}, "run_times": {"this_property": ["r²SCAN+rVV10 relaxation in a fixed cell, 9 runs (72 atoms, 64 k-points, spin-polarised): from 1.7 min (5 steps) to 6.3 min (8 steps) on 16 vCPUs, summing to 36 min.", "r²SCAN+rVV10 single point with band energies, 3 runs (72 atoms, 64 k-points, bands at 47 k-points, spin-polarised): 96 s to 3.1 min each on 16 vCPUs (Intel Xeon), summing to 7.0 min.", "Together these used 12 vCPU-hours."]}}